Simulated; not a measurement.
{"formula": "Fe3Sn", "space_group": "I4/mmm", "property": "Mössbauer parameters", "of": {"nucleus": "119Sn"}, "method": {"name": "r²SCAN", "program": "dft", "known_error": "In our tests its isomer shifts missed 27 measured ones by 0.12 mm/s on average, and its splittings were typically a quarter off, and too large for tin(II)."}, "notes": ["The parameters are for atoms at rest. Velocities are for the γ ray of 23.87 keV. The splitting has the sign of eQVzz, for the excited level's tabulated quadrupole moment Q of −132 mb (Stone, IAEA, INDC(NDS)-0833, 2021).", "The hyperfine field rests on the calculated magnetic order, leaves out its orbital and dipolar parts, and isn't given as a value. At Sb in Pd₂MnSb it was 15% too large (Phys. Rev. C 13, OSTI 7362589).", "The isomer shift is against CaSnO₃ or SnO₂, from the density at the nucleus by a straight line that is fitted to the measured shifts of 27 sites. How well it ranks similar crystals hasn't been tested.", "Spin–orbit coupling is left out, which can move the gradients at and beside Sn. In our tests it moved some heavy elements' by next to nothing, and Bi's in Bi₂Se₃ by over half.", "The gradients are those of the magnetic state, whose order, uneven filling of the orbitals or slight distortion can give a site a gradient or an asymmetry that the structure's symmetry forbids.", "The remaining notes are on the crystal's structure and ground state.", "r²SCAN puts the magnetic metals Cr, Fe and Co too low in energy beside many of their compounds, so one that has been made can seem unstable, most of all where that element is among its competing phases. r²SCAN puts grey tin, the reference for Sn, about 0.1 eV per atom too far below white tin, the metal (against the real difference in Mehl et al., arXiv:2010.07168). So a metal's formation energy can be about 0.1 eV too high for each Sn atom, as our fit to measured intermetallics also finds, with a wide scatter. That changes its energy above the hull only where elemental Sn is a competing phase.", "r²SCAN can give a metal moments that are too large, or that the real one lacks, and can choose the wrong order."], "structure": {"cell": {"a": 3.99, "c": 6.988}, "sites": [["Fe", "2a", 0, 0, 0], ["Fe", "4d", 0, 0.5, 0.25], ["Sn", "2b", 0, 0, 0.5]], "relaxed_in": "r²SCAN", "starting_structure": "a calculated one from the Open Quantum Materials Database"}, "values": {"sites": {"Sn": {"isomer_shift_mm_per_s": 1.36, "quadrupole_splitting_mm_per_s": -0.06, "Vzz_1e21_V_per_m2": 0.7, "asymmetry": 0, "Vzz_axis": "along c", "contact_hyperfine_field_T": null}}}, "ground_state": {"method": "r²SCAN", "program": "dft", "energy_above_hull_meV_per_atom": 119, "magnetic_order": "ferromagnetic"}, "notes_on_the_results": {"notes": ["At Sn the calculation gives a contact hyperfine field of +10.1 T, counted as positive along the crystal's net spin moment.", "By Löwdin's projections, Sn's valence shell holds 1.44 s and 3.45 p electrons, of which the p orbital along the axis of Vzz holds 1.15 electrons, and the two across it 1.15 each on average. These counts move charge from anions to cations, so they compare only between sites with like neighbours, and to about 0.03 electron. In our tests an imbalance of under 0.2 electron followed the gradient poorly. In a few test crystals an s electron was worth about +3.6 mm/s of shift, and a p electron −0.4.", "The remaining notes are on the crystal's structure and ground state.", "Another structure of this formula, a measured one (COD 1538363) in space group P6_3/mmc, lies 54 meV per atom below the crystal."]}, "run_times": {"this_property": ["r²SCAN single point with electric field gradients, 2 runs (4 atoms, spin-polarised): 40 s (7,776 k-points) and 62 s (18,432 k-points) on 16 vCPUs (AMD EPYC).", "r²SCAN single point (4 atoms, 3,888 k-points, spin-polarised): 89 s on 4 vCPUs (AMD EPYC).", "Together these used 33 vCPU-minutes."]}}